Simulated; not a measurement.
{"formula": "YInO3", "space_group": "P6_3cm", "property": "point defect", "of": {"defect": "Mg on Y's site", "site": ["Y", "2a", 0, 0, 0]}, "method": {"name": "HSE06 supercell at one k-point, with the atoms relaxed from where r²SCAN left them after a search in PBEsol, and corrected for its size, with r²SCAN's changes of energy in a larger supercell of 210 atoms", "program": "VASP 6.6.1, with our DFT code for the band gap and the permittivities, and pydefect 0.10.1 for the correction", "known_error": "Only two deep acceptors' levels were checked, which were 0.06 and 0.13 eV deeper than measured; it binds localised holes less deeply than our study in r²SCAN, by up to 2 eV in the widest gaps; those tests had no larger supercell and no relaxation in the hybrid."}, "notes": ["This Mg has no valence electron left to give once the defect's charge is −1, so at +1 the further holes are on the host's atoms. Only the nearest neighbours are listed, so longer bonds may be left out. An element's sites are numbered in the order in which the structure lists them.", "The remaining notes are on the crystal's structure and ground state.", "The gap in r²SCAN is typically 20 to 30% too narrow, by our tests."], "caution": "Some of these results are doubtful; see the notes after them.", "values": {"host_band_gap_eV": 3.59, "stable_charges": [2, 1, -1], "further_charges_may_be_stable": true, "transition_levels": [{"charges": "+2/+1", "above_valence_band_eV": 0.73, "below_conduction_band_eV": 2.86}, {"charges": "+1/-1", "above_valence_band_eV": 1.08, "below_conduction_band_eV": 2.51}]}, "structure": {"cell": {"a": 6.288, "c": 12.27}, "sites": [["Y", "2a", 0, 0, 0], ["Y", "4b", "1/3", "2/3", 0.0356], ["In", "6c", 0.3334, 0, 0.2702], ["O", "2a", 0, 0, 0.3022], ["O", "4b", "1/3", "2/3", 0.2422], ["O", "6c", 0.3059, 0, 0.0991], ["O", "6c", 0.3622, 0, 0.4397]], "relaxed_in": "r²SCAN", "starting_structure": "a measured one from the Crystallography Open Database"}, "ground_state": {"method": "r²SCAN", "program": "our DFT code", "energy_above_hull_meV_per_atom": 4, "magnetic_order": "none"}, "notes_on_the_results": {"notes": ["Charges from +3 to −1 were calculated, in a supercell of 90 atoms whose images lie 10.9 Å apart. There, at one mean-value k-point, away from Γ, VASP relaxed 52 defect structures with PBEsol, and then, with r²SCAN, the best at each charge that the defect held. A relaxation stops, often at its first step in the second functional, once it is predicted to gain under 4 meV more in the first or 8 meV in the second, and that gain is counted. One that runs out of steps may have up to 50 meV left. The size correction (after Kumagai and Oba) uses a static permittivity of 12.5 to 12.7 by axis. Each of two sites of Y had its own search through the charges. The numbers here are for the site Y1, on which the defect costs least in r²SCAN, to within 0.05 eV, at a charge of 0.", "VASP then relaxed the perfect cell and six of the defect's structures in HSE06, on the same lattice. The perfect cell's atoms moved by up to 0.01 Å, which gained 0.01 eV, and the defect's structures were given the same moves beforehand. The valence-band top is the perfect cell's highest level, moved by r²SCAN's step from its k-point to the true top. The gap of 3.59 eV is HSE06's by our DFT code on r²SCAN's structure, plus the 0.02 eV by which relaxing widened it at the cell's k-point.", "With r²SCAN, VASP also relaxed the states that are stable or nearly so in a larger supercell, of 210 atoms whose images lie 13.8 Å apart, and corrected them likewise. That changed their energies by 0.00 eV at +2, −0.06 eV at +1, −0.02 eV at 0 and −0.02 eV at −1. HSE06 wasn't run in that cell, and its energies at those charges are given the same changes.", "As the Fermi level rises through the gap, the defect's charge goes from +2 to +1, then −1. (+2/+1) lies 0.73 eV above the valence-band top and 2.86 eV below the conduction-band bottom. (+1/−1) lies 1.08 eV above the valence-band top and 2.51 eV below the conduction-band bottom. It takes more than one electron at once (negative U), and there the charge 0 lies 0.22 eV higher.", "Counting from the valence-band top, the study from r²SCAN's energies, in HSE06's gap of 3.57 eV on r²SCAN's structure, has (+2/+1) at 0.77 eV; (+1/0) unsettled at 0.80 eV; (0/−1) at 1.17 eV. That study's energy at a charge of 0 isn't plain r²SCAN's, whose self-interaction tends to spread a carrier. The trapped hole's energy is taken from its orbital, as calculated in the same structure without that carrier.", "At a charge of −1, it has 5 O at 2.09 to 2.56 Å, where Y had 7 O at 2.28 to 2.44 Å (of which 2 O are now 2.64 Å away). At a charge of +1, it has 6 O at 2.04 to 2.28 Å, where Y had 7 O at 2.28 to 2.44 Å (of which 1 O is now 3.33 Å away), and lies 0.4 Å off the site, and 2 O atoms have moved 0.9 Å off their sites, and two O have formed a bond of 1.51 Å. At a charge of +2, with one unpaired electron and 85% of the atoms' spin on two O, it has 6 O at 2.01 to 2.41 Å, where Y had 7 O at 2.28 to 2.44 Å (of which 1 O is now 2.95 Å away), and lies 0.5 Å off the site, and one O atom has moved 1.7 Å off its site, and two O have formed a bond of 1.42 Å.", "At a charge of +3 the run of a structure that isn't among the stable ones in r²SCAN didn't finish soundly, and is left out.", "The defect's own relaxation in HSE06 gained 0.08 eV at +2, 0.05 eV at +1, 0.47 eV at 0 and 0.02 eV at −1. With self-interaction taken out, the study in r²SCAN traps a hole 1.17 eV from the valence-band top, at a charge of 0. Methods can differ by half an eV or more on such a carrier, even on one structure.", "The following capture's numbers are only for information, and aren't settled, since one of its two states isn't counted as stable. At a charge of 0 the defect can capture an electron from the conduction-band bottom, which frees 2.73 eV. The atoms then move, by 3.2 amu^½ Å in mass-weighted distance, and give 1.18 eV to phonons, so the emission peaks at 1.55 eV. Of that relaxation, 0.29 eV is the correction for the cell's size, mostly for the ions' polarisation beyond it. The motion and its forces are only those within the cell. By the forces that set off that motion, the phonons' mean energy is 47 meV, and so the Huang–Rhys factor is 25. That makes the band 0.56 eV wide at half its height in the cold, and 0.65 eV at 300 K. The two states' parabolas cross 0.51 eV up, which is the classical barrier to capture without light. Any error in HSE06's gap passes into these energies. This capture is at the level (0/−1), 0.86 eV above the valence-band top and 2.73 eV below the conduction-band bottom. That isn't among the levels above, since the state at a charge of 0 misses being stable by 0.22 eV where it comes nearest. In that state, with one unpaired electron and 78% of the atoms' spin on one O, it has 6 O at 1.99 to 2.62 Å, where Y had 7 O at 2.28 to 2.44 Å (of which 1 O is now 2.95 Å away), and lies 0.3 Å off the site.", "The levels on the other site are only for information, and are from r²SCAN's energies in the first supercell, counted from HSE06's valence-band top. On Y2 it costs 0.11 eV less in mid-gap, and has (+2/+1) at 0.71 eV; (+1/0) at 0.85 eV; (0/−1) at 0.94 eV.", "HSE06 often makes so wide a gap too narrow, by a few tenths of an eV or, in the widest, by over 2 eV, so levels may lie further from one edge or both than is given, and one just inside the true gap may be missed.", "The remaining notes are on the crystal's structure and ground state.", "Learned potentials relaxed some other structures of this formula and put them higher, and DFT didn't calculate them, so one may still be lower."]}, "run_times": {"this_property": ["Our DFT code, r²SCAN single point (30 atoms, 32 k-points): 22 s on 4 vCPUs (Intel Xeon 6975P-C).", "Our DFT code, HSE06 single point with band energies (30 atoms, 32 k-points, bands at 3 k-points): 97 s on 16 vCPUs (AMD EPYC).", "Our DFT code, r²SCAN single point with band energies (30 atoms, 75 k-points, bands at 4 k-points): 42 s on 4 vCPUs (Intel Xeon Platinum 8488C).", "Our DFT code, r²SCAN DFPT Γ-point phonons, permittivity and Born charges with their ground state (30 atoms, 75 k-points, further k-points of its own for the field's response): 14 min on 4 vCPUs (Intel Xeon Platinum 8375C).", "pydefect, finite-size charge corrections, 81 runs: 2 to 6 s each on 4 vCPUs, summing to 3.8 min.", "Its runs, timed or not, include those on the perfect crystal, and the semilocal search for the defect's structures."]}}